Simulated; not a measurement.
{"formula": "AgBiOS", "space_group": "Pcca", "property": "relaxed structure and formation energy", "method": {"name": "r²SCAN", "program": "dft", "known_error": "On compounds other than oxides and halides in our tests, it missed measured formation enthalpies by 0.06 eV per atom and volumes by 1.6% on average. Its competing phases and elements may have used any of our builds. Put on one zero, their energies agreed within 0.13 meV per atom in nine of ten, but about one magnetic run in fifty ended in another state."}, "notes": ["The values with spin–orbit coupling rest on a further run, with no atom moved. All the others leave it out. In our tests on four compounds of Pb, formation energies lay 0.12 eV per atom below measured enthalpies on average without the coupling, and 0.03 below with it.", "The hull is built from a list of measured and predicted phases of these elements, in the same method. Most of those were relaxed by a learned potential and then loosely by DFT, which in a few left the potential's cell as it was.", "In our tests the cohesive energies of 22 transition metals missed by 0.4 eV per atom on average, and a compound carries its elements' errors in proportion.", "Without spin–orbit coupling, which lowers free atoms of Tl, Pb, Bi and Po, the cohesive energy is too high.", "Our list of phases has no other structure of this formula, so none was compared.", "r²SCAN puts Cu's and Ag's filled d levels too high, so such a compound's gap is typically 0.6 to 1.1 eV too narrow, and can close.", "With spin–orbit coupling a gap in r²SCAN is usually too narrow, so it needn't be nearer the real one than the gap without."], "values": {"formation_energy_eV_per_atom": -0.719, "energy_above_hull_meV_per_atom": 0, "cohesive_energy_eV_per_atom": 3.46, "band_gap_eV": 1.54, "gap_is_direct": false, "least_direct_gap_eV": 1.91, "density_g_per_cm3": 8.35, "volume_Å3_per_atom": 18.13, "magnetic_order": "none", "formation_energy_with_spin_orbit_eV_per_atom": -0.604, "band_gap_with_spin_orbit_eV": 1.29, "least_direct_gap_with_spin_orbit_eV": 1.68, "dimensions_of_bonding": 3, "is_polar": false, "nearest_neighbours_Å": {"Bi–O": 2.32, "Ag–S": 2.48}, "neighbours": {"Ag": "4 S (2 at 2.48 and 2 at 3.20 Å, the nearest two 149° apart) and 6 Ag (2 at 2.79, 2 at 3.05 and 2 at 3.13 Å)", "Bi": "4 O (2 at 2.32 and 2 at 2.33 Å) and 4 S (2 at 3.14 and 2 at 3.18 Å)", "O": "4 Bi (2 at 2.32 and 2 at 2.33 Å)", "S": "4 Ag (2 at 2.48 and 2 at 3.20 Å, the nearest two 76° apart) and 4 Bi (2 at 3.14 and 2 at 3.18 Å)"}, "shortest_distances_of_other_pairs_Å": {"Bi–Bi": 3.72, "Ag–Bi": 3.79}, "lowest_mixture_of_other_formulas": [{"formula": "Bi2OS2", "space_group": "P4/nmm", "share_of_atoms": 0.368, "formation_energy_eV_per_atom": -0.743, "structure_is_from": "the Materials Project"}, {"formula": "Bi2O2(SO4)", "space_group": "C2/c", "share_of_atoms": 0.265, "formation_energy_eV_per_atom": -1.479, "structure_is_from": "OQMD"}, {"formula": "Ag", "share_of_atoms": 0.235}, {"formula": "AgBi3S5", "space_group": "C2/m", "share_of_atoms": 0.132, "formation_energy_eV_per_atom": -0.383, "structure_is_from": "the Materials Project"}], "energy_above_that_mixture_meV_per_atom": -4}, "measured": ["Measured on BiAgOS (tetragonal ZrSiCuAs type, P4/nmm): band gap 1.5 eV (powder, diffuse reflectance UV-Vis)."], "structure": {"cell": {"a": 5.507, "b": 9.437, "c": 5.583}, "sites": [["Ag", "4d", 0.25, 0, 0.1325], ["Bi", "4c", 0, 0.3672, 0.25], ["O", "4e", 0.25, 0.5, 0.0015], ["S", "4c", 0, 0.7933, 0.25]], "relaxed_in": "r²SCAN", "before_relaxation": {"source": "a calculated one from the Open Quantum Materials Database", "space_group": "P2_1", "cell": {"a": 5.683, "b": 5.668, "c": 10.825, "beta": 104.41}, "sites": [["Ag", "2a", 0.0322, 0, 0.1519], ["Ag", "2a", 0.3643, 0.2208, 0.0181], ["Bi", "2a", 0.0604, 0.799, 0.6166], ["Bi", "2a", 0.4651, 0.8044, 0.3777], ["O", "2a", 0.2416, 0.5291, 0.5016], ["O", "2a", 0.2482, 0.0368, 0.5013], ["S", "2a", 0.2261, 0.2098, 0.7917], ["S", "2a", 0.377, 0.258, 0.2391]]}}, "notes_on_the_results": {"notes": ["DFT reaches this structure both by itself and after a learned potential has taken the relaxation's first steps. No distortion of lower symmetry was looked for, except any that an order of spins or orbitals brings, so the crystal may be unstable against one.", "The crystal's relaxation began in space group P2_1 with 16 atoms in the primitive cell, and ended within 0.03 Å of the higher symmetry of space group Pcca.", "Through its 4 S, Ag shares edges with 4 Ag and 4 Bi, and corners with 4 Ag (Ag–S–Ag 76 to 105°) and 8 Bi. Through its 4 O and 4 S, Bi shares faces with 4 Bi, edges with 4 Ag and 4 Bi, and corners with 8 Ag and 4 Bi.", "The strongest bonds, judged by their lengths, form layers, but the longer bonds between those, of which the shortest is Bi–S at 3.14 Å, add up to enough for the network to count as three-dimensional.", "The formation energy is relative to fcc Ag, rhombohedral Bi, O₂ molecules and orthorhombic S₈.", "The relaxed crystal is itself among the listed phases, one from our own calculations.", "No moments survive from a start with parallel spins.", "The band gap is indirect, from a point near k = (0.03, 0.06, 0.41) to the zone-boundary point k = (0, 0.5, 0). The least direct gap lies at the zone-boundary point k = (0, 0.5, 0). Here k is in the reciprocal axes of the conventional cell."]}, "run_times": {"relaxation_and_ground_state": ["The learned potential PET-MAD, first guess at the structure, which DFT may not use (16 atoms): 17 s on 4 vCPUs (AMD EPYC).", "r²SCAN single point, 3 runs (16 atoms): from 13 s (24 k-points) to 49 s (36 k-points, spin-polarised) on 4 vCPUs (Intel Xeon), summing to 97 s.", "r²SCAN relaxation, 4 runs (16 atoms): from 7 s (36 k-points, 2 steps) to 13 s (128 k-points, 2 steps) on 16 vCPUs (AMD EPYC), summing to 43 s.", "r²SCAN relaxation (16 atoms, 24 k-points, 6 steps): 42 s on 4 vCPUs (Intel Xeon).", "r²SCAN single point with band energies, 2 runs (16 atoms, 36 k-points): 8 s (bands at 40 k-points) and 14 s (bands at 89 k-points) on 16 vCPUs (AMD EPYC).", "r²SCAN single point with band energies (16 atoms, 36 k-points, bands at 15 k-points): 30 s on 4 vCPUs (Intel Xeon).", "r²SCAN+SOC single point with band energies, 2 runs (16 atoms, 24 k-points): 14 s (bands at 14 k-points) and 19 s (with a search for the band edges over many further k-points) on 16 vCPUs (AMD EPYC).", "Together these used 39 vCPU-minutes."]}}